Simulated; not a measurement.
{"formula": "MgIn2S4", "space_group": "Imma", "property": "relaxed structure and ground state", "method": {"name": "PBE0", "program": "dft", "in_general": "The crystal is relaxed with density functional theory in a plane-wave PAW code, using PBE0, a hybrid functional with a quarter of exact exchange, with spin. DFT starts from a learned potential's guess (PET-MAD or PET-OMat) where that lies near the starting structure, and from the starting structure too where the guess goes far. A few collinear magnetic orders are tried wherever a moment survives, and the relaxation keeps the starting symmetry unless such an order lowers it. All this is at 0 K, for perfectly ordered crystals, without zero-point energy, spin–orbit coupling, a Hubbard U or long-range dispersion forces. Here r²SCAN relaxes each crystal first and searches its magnetic orders. PBE0 then relaxes it again on a coarser k-mesh, and its energy is corrected to the usual mesh by the change that r²SCAN shows between the two. In HSE06, where we tested it, that leaves an error of about 2 meV per atom in an insulator, and up to 20 in a metal. Where both functionals give a crystal no moments and a gap of over 0.15 eV, and r²SCAN shows that the coarser mesh displaces its structure, that is corrected in the same way.", "caveats": ["Here k is in the reciprocal axes of the conventional cell. PBE0 is meant for wide gaps. In our tests, those that it put under 5 eV were 0.5 eV too wide on average, though ZnO's and AgCl's were a little too narrow.", "The real crystal is a cubic spinel that is mostly inverse, with Mg and In mixed on the octahedral sites. This is an ordered model of the wholly inverse one, in Imma, whose a and b axes lie at 45° to the cube's."]}, "values": {"volume_Å3_per_atom": 22.1, "density_g_per_cm3": 4.1, "formation_energy_eV_per_atom": -0.975, "band_gap_eV": 2.68, "least_direct_gap_eV": 2.68, "magnetic_order": "none"}, "structure": {"cell": {"a": 7.648, "b": 7.56, "c": 10.703}, "sites": [["Mg", "4a", 0, 0, 0], ["In", "4c", 0.25, 0.25, 0.25], ["In", "4e", 0, 0.25, 0.6153], ["S", "8h", 0, 0.0125, 0.242], ["S", "8i", 0.2286, 0.25, 0.0086]], "relaxed_in": "PBE0", "starting_structure": "a guess, made by putting its elements into the structure of NiFe2O4 from the Materials Project", "before_relaxation": {"space_group": "Imma", "cell": {"a": 7.584, "b": 7.587, "c": 10.657}, "sites": [["Mg", "4a", 0, 0, 0], ["In", "4c", 0.25, 0.25, 0.25], ["In", "4e", 0, 0.25, 0.6225], ["S", "8h", 0, 0.0135, 0.2477], ["S", "8i", 0.2404, 0.25, 0.0084]]}}, "notes_on_the_results": {"notes": ["Relaxed MgIn₂S₄: space group Imma, 14 atoms in the primitive cell, 22.10 Å³ per atom, 4.10 g/cm³", "Neighbours: Mg has 6 S (4 at 2.58 and 2 at 2.59 Å) [MgS₆ octahedron, angles 85 to 95°]. In1 has 6 S (2 at 2.59 and 4 at 2.62 Å) [InS₆ octahedron, angles 85 to 95°]. In2 has 4 S (2 at 2.46 and 2 at 2.50 Å) [InS₄ tetrahedron, angles 105 to 115°]. S1 has 3 In (1 at 2.50 and 2 at 2.62 Å) and 1 Mg at 2.59 Å. S2 has 2 In at 2.46 and 2.59 Å and 2 Mg at 2.58 Å. The shortest Mg–Mg distance is 3.78 Å, Mg–In 3.79 Å and In–In 3.82 Å.", "Formation energy: −0.975 eV per atom, from hcp Mg (space group P6_3/mmc), tetragonal In (space group I4/mmm) and orthorhombic S₈ (space group Fddd).", "Magnetism: no moments.", "r²SCAN had relaxed the crystal to 22.25 Å³ per atom.", "Band gap (PBE0): 2.68 eV, direct, at Γ. The valence bands are as high at a point near k = (0, 0.48, 0), to within 0.01 eV. On this structure r²SCAN's gap is 1.55 eV, and direct. Here k is in the reciprocal axes of the conventional cell. PBE0 is meant for wide gaps. In our tests, those that it put under 5 eV were 0.5 eV too wide on average, though ZnO's and AgCl's were a little too narrow."]}, "run_times": {"this_calculation": ["The learned potential PET-MAD, first guess at the structure, which DFT may not use (14 atoms): 12 s on 4 vCPUs (Intel Xeon).", "r²SCAN single point, 4 runs (14 atoms): from 5 s (16 k-points) to 11 s (5×5×5 k-mesh) on 4 vCPUs (AMD EPYC), summing to 34 s.", "r²SCAN relaxation (14 atoms, 3×3×3 k-mesh, 4 steps): 7 s on 4 vCPUs (AMD EPYC).", "PBE0 relaxation (14 atoms, 16 k-points, 5 steps): 37 s on 16 vCPUs (AMD EPYC).", "r²SCAN single point with band energies (14 atoms, 3×3×3 k-mesh, bands at 55 k-points): 10 s on 16 vCPUs (Intel Xeon).", "r²SCAN single point with band energies, 2 runs (14 atoms, 3×3×3 k-mesh): 6 s (bands at 15 k-points) and 8 s (bands at 33 k-points) on 4 vCPUs (AMD EPYC).", "PBE0 single point with band energies (14 atoms, 3×3×3 k-mesh, bands at 3 k-points): 20 s on 16 vCPUs (AMD EPYC).", "Together these used 22 vCPU-minutes."]}}